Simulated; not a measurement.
{"material": "amorphous Ba₀.₆Si₀.₄O₁.₄ on Ge₇Sn", "family": "amorphous insulators on silicon, germanium and other cubic channels", "design": {"channel": "Ge7Sn", "host": "Ba", "guest": "Si", "share": 0.4, "nitrogen": 0}, "what": "one periodic stack of amorphous Ba₀.₆Si₀.₄O₁.₄ and Ge₇Sn(001), with two interfaces", "formula": "Ba33Sn12Ge76O93Si22", "method": "A stack is periodic, with two abrupt interfaces on Ge₇Sn(001), and has no native oxide, interlayer, hydrogen or fixed charge. The insulator has just enough extra anions to take the electrons of the faces' cut bonds. The channel is an unstrained, ordered cell of eight atoms, and not a random alloy. The insulator was melted and quenched between the faces by the learned potential PET-MAD, with every mass set to 25 u, under restraints that keep the channel whole, its back bonds free of anions, the anions apart and the film unpolarised. Then r²SCAN relaxed it for up to about eight steps at one k-point, with the channel's inner planes held, and lined up the two sides by the potentials at their atoms. The insulator's edges are medians over 6 cells of the glass alone, which PET-MAD quenched and r²SCAN relaxed. They are from PBE0 with 1/ε∞ of exact exchange, in one snapshot of PET-MAD's zero-point and 300 K vibrations. The channel's edges are HSE06's at r²SCAN's lattice, with the valence edge raised as spin–orbit coupling raises r²SCAN's. The code is our DFT code, but for the channel's lattice and spin–orbit shift and the glass's ε∞, which are VASP's.", "check_against_measurements": {"summary": "This method failed its check, against internal photoemission from one group on 12 channels and photoemission from seven groups on silicon. Between channels, a change in the insulator's conduction edge over the channel's valence edge was 0.68 eV off (root mean square), where 0.5 was allowed and predicting no change gives 0.70. A change of insulator was 0.69 eV off for electrons, against 0.64, and 0.87 for holes, against 0.92. Without silica, both were about twice as far off as predicting no change. Against internal photoemission, the conduction edges of insulators other than silica lay 0.5 eV too low on silicon, on average, and 0.5 eV too high on germanium. Barriers for holes were 0.7 eV too high on average, and Al₂O₃'s and HfO₂'s on silicon 0.9 to 2.3 eV too high. Nine of the alloy channels weren't compared, SiGe among them. The channel's gap, which the barrier for electrons subtracts, is unchecked, as are the density, the permittivity and the bonds.", "properties": {}}, "caveats": ["The potential feels no long-range field, and it sets where the ions near the interface end up, and so the interface's dipole. Melting eight pairs again in r²SCAN moved their mean barriers by up to 0.7 eV, and the standard errors leave that out.", "A stack has a gap if r²SCAN gives it over 0.3 eV at its one k-point. The others are averaged in, and the mean is unsound if they are the majority.", "By our own rule, a cell is partly crystallised if its cations' strongest Bragg peak is over half a perfect crystal's. Glassy ones have 0.15 to 0.4 of it, and some lie between.", "The hybrid's gaps of these glasses can miss those of real films by about 2 eV either way. Silica's is 9.9 eV against a measured 8.9 (Afanas'ev and Stesmans, 2000)."], "caution": "Some of these results are doubtful; see the notes after them.", "this_stack": {"electron_barrier_ev": 3.097, "hole_barrier_ev": 3.164, "r2scan_gap_at_one_k_point_ev": 0.5}, "mean_of_all_stacks": {"electron_barrier_ev": 3.412, "hole_barrier_ev": 2.848, "percent_with_a_gap": 70.0}, "partly_crystallised": false, "strongest_bragg_peak_of_the_cations": 0.22, "mean_atom_of_the_channel_faces": {"bonds_to_insulator_anions": 2.062, "bonds_to_insulator_cations": 0.0, "bonds_along_the_face": 0.0, "share_with_under_four_bonds": 0.0}, "largest_force_left_ev_angstrom": 0.106, "quench_ps": 13.8, "structure_from_learned_potential": {"lattice_angstrom": [[11.592, 0.0, 0.0], [0.0, 11.592, 0.0], [0.0, 0.0, 36.859]], "sites_fractional": [["Ge", 0.0267, 0.0043, 0.4013], ["Ge", 0.2198, 0.2291, 0.3949], ["Ge", 0.9896, 0.4771, 0.4005], ["Ge", 0.2591, 0.772, 0.4001], ["Ge", 0.4774, 0.9613, 0.3955], ["Ge", 0.7749, 0.2706, 0.3965], ["Ge", 0.5242, 0.5118, 0.3925], ["Ge", 0.7264, 0.7338, 0.3982], ["Ge", 0.1151, 0.369, 0.3562], ["Sn", 0.3769, 0.1222, 0.3562], ["Ge", 0.1318, 0.8787, 0.3568], ["Sn", 0.3666, 0.625, 0.3567], ["Ge", 0.6347, 0.3742, 0.355], ["Sn", 0.8784, 0.1126, 0.3579], ["Ge", 0.6173, 0.8627, 0.3553], ["Sn", 0.8826, 0.6282, 0.3586], ["Ge", 0.9981, 0.248, 0.3151], ["Ge", 0.2474, 0.9979, 0.3146], ["Ge", 0.0077, 0.7576, 0.3166], ["Ge", 0.2408, 0.4912, 0.3163], ["Ge", 0.5064, 0.2549, 0.3159], ["Ge", 0.7412, 0.991, 0.3167], ["Ge", 0.4982, 0.7473, 0.3142], ["Ge", 0.7525, 0.5005, 0.3155], ["Ge", 0.125, 0.125, 0.2765], ["Ge", 0.375, 0.375, 0.2765], ["Ge", 0.125, 0.625, 0.2765], ["Ge", 0.375, 0.875, 0.2765], ["Ge", 0.625, 0.125, 0.2765], ["Ge", 0.875, 0.375, 0.2765], ["Ge", 0.625, 0.625, 0.2765], ["Ge", 0.875, 0.875, 0.2765], ["Ge", 0.0041, 0.9959, 0.2385], ["Ge", 0.2459, 0.2541, 0.2385], ["Ge", 0.0041, 0.4959, 0.2385], ["Ge", 0.2459, 0.7541, 0.2385], ["Ge", 0.5041, 0.9959, 0.2385], ["Ge", 0.7459, 0.2541, 0.2385], ["Ge", 0.5041, 0.4959, 0.2385], ["Ge", 0.7459, 0.7541, 0.2385], ["Ge", 0.125, 0.375, 0.1979], ["Sn", 0.375, 0.125, 0.1979], ["Ge", 0.125, 0.875, 0.1979], ["Sn", 0.375, 0.625, 0.1979], ["Ge", 0.625, 0.375, 0.1979], ["Sn", 0.875, 0.125, 0.1979], ["Ge", 0.625, 0.875, 0.1979], ["Sn", 0.875, 0.625, 0.1979], ["Ge", 0.0041, 0.2541, 0.1572], ["Ge", 0.2459, 0.9959, 0.1572], ["Ge", 0.0041, 0.7541, 0.1572], ["Ge", 0.2459, 0.4959, 0.1572], ["Ge", 0.5041, 0.2541, 0.1572], ["Ge", 0.7459, 0.9959, 0.1572], ["Ge", 0.5041, 0.7541, 0.1572], ["Ge", 0.7459, 0.4959, 0.1572], ["Ge", 0.125, 0.125, 0.1192], ["Ge", 0.375, 0.375, 0.1192], ["Ge", 0.125, 0.625, 0.1192], ["Ge", 0.375, 0.875, 0.1192], ["Ge", 0.625, 0.125, 0.1192], ["Ge", 0.875, 0.375, 0.1192], ["Ge", 0.625, 0.625, 0.1192], ["Ge", 0.875, 0.875, 0.1192], ["Ge", 0.0151, 0.9862, 0.079], ["Ge", 0.2442, 0.2553, 0.082], ["Ge", 0.9887, 0.5125, 0.0836], ["Ge", 0.2583, 0.747, 0.0784], ["Ge", 0.4967, 0.0026, 0.0822], ["Ge", 0.7438, 0.2571, 0.0809], ["Ge", 0.5088, 0.4967, 0.0773], ["Ge", 0.7474, 0.7542, 0.0789], ["Ge", 0.11, 0.3853, 0.0504], ["Sn", 0.3597, 0.1176, 0.0388], ["Ge", 0.1491, 0.8703, 0.0344], ["Sn", 0.3847, 0.6232, 0.0322], ["Ge", 0.6348, 0.3781, 0.0353], ["Sn", 0.8718, 0.1163, 0.0446], ["Ge", 0.6153, 0.8788, 0.0435], ["Sn", 0.882, 0.6334, 0.0338], ["Ge", 0.9829, 0.274, 0.0104], ["Ge", 0.2747, 0.9698, 0.9818], ["Ge", 0.0677, 0.7106, 0.9935], ["Ge", 0.2252, 0.4818, 0.0051], ["Ge", 0.5155, 0.2345, 0.9995], ["Ge", 0.7167, 0.0174, 0.005], ["Ge", 0.5007, 0.7877, 0.9949], ["Ge", 0.7891, 0.4724, 0.9906], ["O", 0.7621, 0.7753, 0.4426], ["O", 0.4533, 0.7049, 0.8699], ["O", 0.3989, 0.008, 0.6818], ["O", 0.3902, 0.4189, 0.6872], ["O", 0.5965, 0.3075, 0.895], ["O", 0.4112, 0.5944, 0.5063], ["O", 0.177, 0.5211, 0.6169], ["Ba", 0.7548, 0.6735, 0.656], ["O", 0.6272, 0.618, 0.4095], ["O", 0.9656, 0.1839, 0.8881], ["Ba", 0.1804, 0.4002, 0.7891], ["O", 0.13, 0.7815, 0.8848], ["O", 0.4284, 0.4564, 0.9104], ["O", 0.1796, 0.9869, 0.6545], ["Ba", 0.2777, 0.5968, 0.8769], ["Ba", 0.3883, 0.6131, 0.642], ["Ba", 0.1622, 0.4301, 0.6828], ["O", 0.8448, 0.4723, 0.8516], ["Si", 0.7179, 0.9189, 0.8517], ["Si", 0.8372, 0.1746, 0.5959], ["Si", 0.5146, 0.3709, 0.671], ["O", 0.1932, 0.2162, 0.66], ["O", 0.0326, 0.7825, 0.9507], ["O", 0.8626, 0.0387, 0.6079], ["Ba", 0.7988, 0.7764, 0.9387], ["Ba", 0.5351, 0.2861, 0.8243], ["O", 0.2994, 0.8046, 0.6674], ["Si", 0.4853, 0.3386, 0.5302], ["Ba", 0.9821, 0.7267, 0.47], ["Ba", 0.8618, 0.1592, 0.8201], ["O", 0.5767, 0.2963, 0.7037], ["O", 0.481, 0.4592, 0.4346], ["O", 0.5908, 0.4854, 0.6593], ["O", 0.0754, 0.2034, 0.9791], ["O", 0.4317, 0.0827, 0.7995], ["O", 0.0274, 0.0079, 0.8426], ["O", 0.7973, 0.8886, 0.8169], ["O", 0.6358, 0.5085, 0.8208], ["Ba", 0.7581, 0.1629, 0.9253], ["Si", 0.3165, 0.9372, 0.6536], ["O", 0.3795, 0.2819, 0.5084], ["O", 0.1917, 0.3604, 0.8587], ["Ba", 0.067, 0.8941, 0.5877], ["O", 0.4962, 0.2905, 0.6355], ["O", 0.1514, 0.3393, 0.5738], ["O", 0.9577, 0.2339, 0.5839], ["O", 0.7827, 0.0002, 0.6773], ["Si", 0.2365, 0.2581, 0.884], ["O", 0.7714, 0.2428, 0.6272], ["O", 0.0487, 0.9811, 0.9138], ["Ba", 0.5127, 0.2371, 0.4512], ["O", 0.6293, 0.1349, 0.9871], ["O", 0.274, 0.1142, 0.9612], ["Si", 0.6279, 0.1303, 0.5509], ["O", 0.5767, 0.7515, 0.9557], ["O", 0.2631, 0.3423, 0.9856], ["Ba", 0.4764, 0.8801, 0.904], ["O", 0.8259, 0.5915, 0.7894], ["O", 0.1813, 0.2909, 0.9238], ["O", 0.0315, 0.5079, 0.4451], ["O", 0.1867, 0.1277, 0.8749], ["O", 0.1362, 0.5767, 0.9759], ["O", 0.0397, 0.2582, 0.5152], ["Si", 0.5568, 0.0209, 0.797], ["O", 0.658, 0.1158, 0.7926], ["O", 0.7699, 0.9697, 0.9637], ["O", 0.8113, 0.6051, 0.5883], ["O", 0.1424, 0.1141, 0.5601], ["O", 0.1494, 0.1709, 0.7799], ["Si", 0.9038, 0.6141, 0.5549], ["O", 0.9495, 0.8702, 0.6476], ["Si", 0.0699, 0.2336, 0.5574], ["Ba", 0.8148, 0.3209, 0.7205], ["Ba", 0.3739, 0.1856, 0.7327], ["O", 0.7352, 0.2239, 0.44], ["O", 0.6991, 0.8059, 0.8774], ["Ba", 0.8714, 0.3673, 0.4884], ["O", 0.3873, 0.6836, 0.7664], ["O", 0.5522, 0.0208, 0.4313], ["O", 0.7797, 0.3615, 0.7896], ["Ba", 0.7862, 0.9432, 0.7472], ["Si", 0.1132, 0.8566, 0.9206], ["O", 0.1257, 0.1188, 0.4154], ["Ba", 0.9911, 0.762, 0.819], ["Si", 0.815, 0.6439, 0.7467], ["O", 0.3771, 0.2457, 0.8884], ["O", 0.4758, 0.2749, 0.9549], ["O", 0.761, 0.1832, 0.5579], ["O", 0.6851, 0.698, 0.7403], ["Si", 0.8916, 0.9966, 0.6509], ["O", 0.0104, 0.5169, 0.5633], ["O", 0.7774, 0.5283, 0.9467], ["O", 0.1898, 0.714, 0.4373], ["O", 0.2039, 0.6175, 0.8088], ["Si", 0.2455, 0.6771, 0.7705], ["Ba", 0.9731, 0.4045, 0.9031], ["Ba", 0.5675, 0.7264, 0.8098], ["O", 0.4212, 0.9164, 0.9793], ["O", 0.5803, 0.9462, 0.8359], ["Ba", 0.5093, 0.4955, 0.7469], ["Ba", 0.2032, 0.1421, 0.486], ["Ba", 0.4862, 0.8121, 0.7121], ["O", 0.1315, 0.0835, 0.7164], ["O", 0.4047, 0.6565, 0.5763], ["Ba", 0.6151, 0.5916, 0.4815], ["O", 0.1956, 0.6035, 0.7352], ["O", 0.053, 0.3006, 0.729], ["Ba", 0.3282, 0.195, 0.6003], ["Ba", 0.6682, 0.4138, 0.5953], ["O", 0.5945, 0.384, 0.5072], ["O", 0.3897, 0.3542, 0.7768], ["O", 0.3685, 0.871, 0.4162], ["O", 0.2712, 0.2858, 0.4357], ["Si", 0.1397, 0.4829, 0.5769], ["Si", 0.0508, 0.0753, 0.88], ["Si", 0.1239, 0.1044, 0.6722], ["O", 0.232, 0.5321, 0.5458], ["O", 0.355, 0.9565, 0.6119], ["O", 0.1864, 0.808, 0.7706], ["O", 0.8439, 0.5724, 0.5162], ["Ba", 0.7464, 0.0017, 0.4609], ["O", 0.8736, 0.3798, 0.4127], ["O", 0.8389, 0.5452, 0.7163], ["O", 0.9804, 0.9487, 0.4426], ["O", 0.4399, 0.4395, 0.559], ["O", 0.9097, 0.7496, 0.7461], ["O", 0.5382, 0.2414, 0.5589], ["O", 0.6003, 0.0439, 0.5835], ["O", 0.9333, 0.121, 0.7536], ["Ba", 0.2289, 0.993, 0.8108], ["O", 0.2362, 0.8859, 0.9412], ["Ba", 0.6173, 0.5584, 0.8943], ["Ba", 0.0955, 0.7971, 0.7057], ["Ba", 0.2644, 0.5003, 0.4618], ["Si", 0.4708, 0.3252, 0.9135], ["Si", 0.7733, 0.4793, 0.8134], ["Si", 0.3721, 0.5623, 0.5466], ["Si", 0.0615, 0.1705, 0.7458], ["Ba", 0.5262, 0.8399, 0.5849], ["O", 0.5628, 0.9272, 0.7646], ["O", 0.6187, 0.0865, 0.5102], ["O", 0.7526, 0.0336, 0.8733], ["O", 0.9871, 0.097, 0.6624], ["O", 0.8936, 0.3564, 0.9787], ["O", 0.5669, 0.7642, 0.6466], ["Ba", 0.6005, 0.0967, 0.6517], ["O", 0.9683, 0.7388, 0.5484], ["Si", 0.2026, 0.235, 0.9637]]}, "structure_after_r2scan": {"lattice_angstrom": [[11.592, 0.0, 0.0], [0.0, 11.592, 0.0], [0.0, 0.0, 36.859]], "sites_fractional": [["Ge", 0.025, 0.0077, 0.3997], ["Ge", 0.2179, 0.2307, 0.3931], ["Ge", 0.9874, 0.4779, 0.3987], ["Ge", 0.2592, 0.7755, 0.3982], ["Ge", 0.4772, 0.9666, 0.3953], ["Ge", 0.7728, 0.2731, 0.3957], ["Ge", 0.5257, 0.5169, 0.3905], ["Ge", 0.7259, 0.7379, 0.3969], ["Ge", 0.1138, 0.3699, 0.3552], ["Sn", 0.3756, 0.1236, 0.3555], ["Ge", 0.1313, 0.8813, 0.3562], ["Sn", 0.3669, 0.6274, 0.3559], ["Ge", 0.6335, 0.3758, 0.3543], ["Sn", 0.8765, 0.1161, 0.3575], ["Ge", 0.6157, 0.8667, 0.3552], ["Sn", 0.8828, 0.6322, 0.3582], ["Ge", 0.9981, 0.2484, 0.3142], ["Ge", 0.2474, 0.9981, 0.3138], ["Ge", 0.0089, 0.7589, 0.3155], ["Ge", 0.2414, 0.4919, 0.3155], ["Ge", 0.5064, 0.2555, 0.315], ["Ge", 0.7413, 0.992, 0.316], ["Ge", 0.4994, 0.7493, 0.3136], ["Ge", 0.7533, 0.5014, 0.3151], ["Ge", 0.125, 0.125, 0.2765], ["Ge", 0.375, 0.375, 0.2765], ["Ge", 0.125, 0.625, 0.2765], ["Ge", 0.375, 0.875, 0.2765], ["Ge", 0.625, 0.125, 0.2765], ["Ge", 0.875, 0.375, 0.2765], ["Ge", 0.625, 0.625, 0.2765], ["Ge", 0.875, 0.875, 0.2765], ["Ge", 0.0041, 0.9959, 0.2385], ["Ge", 0.2459, 0.2541, 0.2385], ["Ge", 0.0041, 0.4959, 0.2385], ["Ge", 0.2459, 0.7541, 0.2385], ["Ge", 0.5041, 0.9959, 0.2385], ["Ge", 0.7459, 0.2541, 0.2385], ["Ge", 0.5041, 0.4959, 0.2385], ["Ge", 0.7459, 0.7541, 0.2385], ["Ge", 0.125, 0.375, 0.1979], ["Sn", 0.375, 0.125, 0.1979], ["Ge", 0.125, 0.875, 0.1979], ["Sn", 0.375, 0.625, 0.1979], ["Ge", 0.625, 0.375, 0.1979], ["Sn", 0.875, 0.125, 0.1979], ["Ge", 0.625, 0.875, 0.1979], ["Sn", 0.875, 0.625, 0.1979], ["Ge", 0.0041, 0.2541, 0.1572], ["Ge", 0.2459, 0.9959, 0.1572], ["Ge", 0.0041, 0.7541, 0.1572], ["Ge", 0.2459, 0.4959, 0.1572], ["Ge", 0.5041, 0.2541, 0.1572], ["Ge", 0.7459, 0.9959, 0.1572], ["Ge", 0.5041, 0.7541, 0.1572], ["Ge", 0.7459, 0.4959, 0.1572], ["Ge", 0.125, 0.125, 0.1192], ["Ge", 0.375, 0.375, 0.1192], ["Ge", 0.125, 0.625, 0.1192], ["Ge", 0.375, 0.875, 0.1192], ["Ge", 0.625, 0.125, 0.1192], ["Ge", 0.875, 0.375, 0.1192], ["Ge", 0.625, 0.625, 0.1192], ["Ge", 0.875, 0.875, 0.1192], ["Ge", 0.013, 0.9862, 0.0792], ["Ge", 0.2447, 0.2534, 0.0819], ["Ge", 0.9897, 0.5109, 0.0839], ["Ge", 0.2559, 0.7476, 0.0789], ["Ge", 0.4958, 0.0031, 0.0821], ["Ge", 0.7445, 0.255, 0.0809], ["Ge", 0.5095, 0.496, 0.0775], ["Ge", 0.7468, 0.755, 0.0794], ["Ge", 0.1087, 0.3819, 0.0507], ["Sn", 0.3602, 0.1183, 0.038], ["Ge", 0.1474, 0.8703, 0.0352], ["Sn", 0.382, 0.6217, 0.033], ["Ge", 0.6327, 0.375, 0.0354], ["Sn", 0.8711, 0.1153, 0.0431], ["Ge", 0.6144, 0.8781, 0.0437], ["Sn", 0.8781, 0.6307, 0.0344], ["Ge", 0.9803, 0.2761, 0.01], ["Ge", 0.2726, 0.9739, 0.9848], ["Ge", 0.0597, 0.713, 0.9961], ["Ge", 0.2198, 0.4828, 0.0059], ["Ge", 0.5137, 0.2333, 0.9994], ["Ge", 0.7137, 0.0164, 0.0043], ["Ge", 0.4964, 0.7864, 0.9958], ["Ge", 0.7835, 0.4722, 0.9919], ["O", 0.76, 0.7795, 0.4415], ["O", 0.4492, 0.704, 0.8712], ["O", 0.4052, 0.0031, 0.6747], ["O", 0.3894, 0.4125, 0.6851], ["O", 0.5931, 0.3075, 0.895], ["O", 0.4102, 0.599, 0.5041], ["O", 0.1732, 0.5229, 0.6138], ["Ba", 0.765, 0.6859, 0.6531], ["O", 0.6308, 0.619, 0.4078], ["O", 0.9663, 0.1799, 0.8862], ["Ba", 0.1776, 0.4115, 0.7872], ["O", 0.1236, 0.7726, 0.8892], ["O", 0.4196, 0.4505, 0.9105], ["O", 0.1771, 0.9725, 0.6625], ["Ba", 0.272, 0.5969, 0.8773], ["Ba", 0.3929, 0.6101, 0.6399], ["Ba", 0.1631, 0.4208, 0.6773], ["O", 0.8582, 0.4391, 0.8438], ["Si", 0.7092, 0.931, 0.8518], ["Si", 0.8396, 0.1772, 0.6017], ["Si", 0.5153, 0.3669, 0.6695], ["O", 0.1886, 0.2028, 0.6588], ["O", 0.0215, 0.7861, 0.9539], ["O", 0.8494, 0.039, 0.6122], ["Ba", 0.79, 0.7733, 0.9398], ["Ba", 0.5366, 0.2904, 0.8232], ["O", 0.3032, 0.794, 0.6695], ["Si", 0.4861, 0.3414, 0.5272], ["Ba", 0.9801, 0.7285, 0.4678], ["Ba", 0.861, 0.1811, 0.8185], ["O", 0.5731, 0.2887, 0.7022], ["O", 0.4789, 0.468, 0.4328], ["O", 0.5942, 0.4806, 0.6602], ["O", 0.0689, 0.2097, 0.9768], ["O", 0.4287, 0.0911, 0.7962], ["O", 0.0257, 0.0007, 0.8411], ["O", 0.7859, 0.8812, 0.8186], ["O", 0.6443, 0.5189, 0.8257], ["Ba", 0.7567, 0.1637, 0.9247], ["Si", 0.3103, 0.9244, 0.6533], ["O", 0.3797, 0.2893, 0.5045], ["O", 0.1905, 0.3557, 0.8572], ["Ba", 0.0834, 0.8878, 0.5867], ["O", 0.5015, 0.2882, 0.6336], ["O", 0.1506, 0.3357, 0.5732], ["O", 0.9608, 0.2205, 0.5851], ["O", 0.7831, 0.9678, 0.6784], ["Si", 0.2357, 0.2527, 0.8823], ["O", 0.7895, 0.2533, 0.6343], ["O", 0.0453, 0.9784, 0.913], ["Ba", 0.5083, 0.2495, 0.4463], ["O", 0.625, 0.1321, 0.9867], ["O", 0.2669, 0.1144, 0.9608], ["Si", 0.6214, 0.1281, 0.5561], ["O", 0.5684, 0.7474, 0.9563], ["O", 0.2565, 0.3467, 0.9837], ["Ba", 0.4686, 0.8823, 0.9048], ["O", 0.8311, 0.5873, 0.788], ["O", 0.1804, 0.287, 0.9219], ["O", 0.0302, 0.5086, 0.4433], ["O", 0.1856, 0.1223, 0.873], ["O", 0.131, 0.5814, 0.9785], ["O", 0.0344, 0.2518, 0.5158], ["Si", 0.5528, 0.0267, 0.7954], ["O", 0.657, 0.1185, 0.7919], ["O", 0.764, 0.9696, 0.9625], ["O", 0.8153, 0.6023, 0.5864], ["O", 0.1481, 0.1107, 0.5592], ["O", 0.1158, 0.1894, 0.7838], ["Si", 0.9059, 0.6134, 0.5526], ["O", 0.9526, 0.8583, 0.6436], ["Si", 0.0708, 0.2276, 0.5575], ["Ba", 0.8116, 0.3353, 0.7151], ["Ba", 0.3776, 0.1929, 0.7303], ["O", 0.7331, 0.2264, 0.4393], ["O", 0.6863, 0.8295, 0.8817], ["Ba", 0.8752, 0.3725, 0.4868], ["O", 0.3915, 0.6854, 0.7664], ["O", 0.5475, 0.0273, 0.432], ["O", 0.7473, 0.3702, 0.7829], ["Ba", 0.7861, 0.949, 0.7498], ["Si", 0.1068, 0.8548, 0.9236], ["O", 0.1239, 0.1223, 0.414], ["Ba", 0.9933, 0.7713, 0.819], ["Si", 0.8176, 0.6486, 0.7465], ["O", 0.376, 0.2394, 0.8873], ["O", 0.4712, 0.2696, 0.9546], ["O", 0.7473, 0.1892, 0.5675], ["O", 0.6847, 0.6955, 0.7416], ["Si", 0.8914, 0.9807, 0.6517], ["O", 0.0102, 0.5112, 0.5589], ["O", 0.7645, 0.5287, 0.9486], ["O", 0.1888, 0.7181, 0.4355], ["O", 0.2059, 0.6265, 0.8095], ["Si", 0.2499, 0.6817, 0.7707], ["Ba", 0.9811, 0.3957, 0.8995], ["Ba", 0.5695, 0.7312, 0.8108], ["O", 0.4171, 0.9133, 0.9802], ["O", 0.5716, 0.9537, 0.8348], ["Ba", 0.5124, 0.4979, 0.745], ["Ba", 0.2033, 0.1491, 0.4846], ["Ba", 0.4932, 0.8101, 0.7108], ["O", 0.1297, 0.0959, 0.7203], ["O", 0.3998, 0.6583, 0.5744], ["Ba", 0.6157, 0.5943, 0.4799], ["O", 0.1988, 0.6026, 0.7368], ["O", 0.05, 0.3131, 0.7266], ["Ba", 0.3365, 0.1764, 0.6002], ["Ba", 0.6697, 0.4112, 0.595], ["O", 0.5966, 0.3837, 0.5041], ["O", 0.3898, 0.3565, 0.7743], ["O", 0.3674, 0.8751, 0.4146], ["O", 0.2703, 0.2896, 0.4336], ["Si", 0.1392, 0.4794, 0.5738], ["Si", 0.0493, 0.0695, 0.8784], ["Si", 0.1212, 0.0952, 0.6754], ["O", 0.2332, 0.5263, 0.543], ["O", 0.3202, 0.9328, 0.6095], ["O", 0.1904, 0.8124, 0.7687], ["O", 0.8426, 0.5767, 0.5138], ["Ba", 0.7438, 0.0051, 0.4613], ["O", 0.8686, 0.385, 0.4112], ["O", 0.8492, 0.5612, 0.7135], ["O", 0.9772, 0.9513, 0.4408], ["O", 0.4454, 0.4439, 0.5562], ["O", 0.9088, 0.7573, 0.7487], ["O", 0.533, 0.2414, 0.5554], ["O", 0.5699, 0.0568, 0.5901], ["O", 0.9166, 0.1407, 0.7494], ["Ba", 0.2209, 0.0098, 0.8049], ["O", 0.2268, 0.8855, 0.9454], ["Ba", 0.6029, 0.5595, 0.8975], ["Ba", 0.0923, 0.7791, 0.7055], ["Ba", 0.2644, 0.5071, 0.459], ["Si", 0.4666, 0.3205, 0.9131], ["Si", 0.7709, 0.4767, 0.8108], ["Si", 0.3717, 0.5636, 0.5442], ["Si", 0.0478, 0.1862, 0.7456], ["Ba", 0.5174, 0.8449, 0.5835], ["O", 0.5605, 0.9327, 0.7629], ["O", 0.6322, 0.0607, 0.5188], ["O", 0.7477, 0.0524, 0.8686], ["O", 0.9847, 0.0787, 0.6661], ["O", 0.8889, 0.3591, 0.9796], ["O", 0.5659, 0.7597, 0.6431], ["Ba", 0.6121, 0.098, 0.6567], ["O", 0.9727, 0.7366, 0.5466], ["Si", 0.1986, 0.2367, 0.9626]]}, "definitions": "The barrier for holes is the channel's valence edge less the insulator's, and that for electrons is the insulator's conduction edge less the channel's. By our own rule, the glass's valence edge passes over one filled level for every 20 anions, which in oxides usually puts it 0.2 to 0.7 eV under the highest, and with nitrogen can put it further. Its conduction edge passes over up to as many empty levels that are spread over fewer than ten atoms.", "notes_on_the_results": {"caveats": ["The channel has next to no gap in this calculation, and any that the real one has would lower the barrier for electrons."]}, "run_times": ["r²SCAN and HSE06 on the channel's crystal in our DFT code (8 atoms): 55 s on 16 vCPUs (Intel Xeon).", "melt, quench and vibrations of the glass with PET-MAD, 6 runs (101 atoms): 2,441 to 2,555 s each on 4 vCPUs (AMD EPYC).", "r²SCAN relaxation of the glass in our DFT code, 6 runs (101 atoms): 226 to 687 s each on 16 vCPUs (AMD EPYC, Intel Xeon).", "levels of the glass in our DFT code, once with HSE06 and twice with dielectric-dependent PBE0, 6 runs (101 atoms): 217 to 261 s each on 16 vCPUs (AMD EPYC).", "melt and quench of the insulator on the channel with PET-MAD, 10 runs (236 atoms): 516 to 1,487 s each on 16 vCPUs (AMD EPYC, Intel Xeon).", "r²SCAN relaxation of the stack in our DFT code, 10 runs (236 atoms): 444 to 977 s each on 16 vCPUs (AMD EPYC, Intel Xeon)."]}